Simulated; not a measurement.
{"formula": "LaVO4", "space_group": "P2_1/c", "property": "Seebeck coefficient against doping and temperature", "of": {"carriers": "holes"}, "method": {"name": "Boltzmann equation at a constant relaxation time, on r²SCAN's bands with spin–orbit coupling", "program": "The DFT code and BoltzTraP2 26.3.1"}, "notes": ["BoltzTraP2 interpolated the bands from 93 k-points that symmetry leaves distinct, and misses further points near the edges by about 3 meV.", "Each mass is that of one parabolic band with as many holes and the same conductivity or Seebeck coefficient.", "The values without an axis are for grains of all orientations side by side. In so low a symmetry the axes are the conductivity's principal ones, which are found anew at each doping and temperature.", "While one sign of carrier conducts, the coefficient depends on how the relaxation time changes with energy, and not on its length. The second set of values has scattering in proportion to the density of states, which in doped crystals missed measurements by more, nearly always falling short, and sometimes had the wrong sign.", "Doping only moves the Fermi level in the static crystal's bands, which is crude at 10²¹ per cm³. Phonon drag and polarons are left out, and whether the crystal can be so doped or so heated isn't calculated.", "The remaining notes are on the crystal's structure and ground state.", "A real form can lie above another if it is made at high pressure or temperature. DFT can also misrank two forms, as r²SCAN puts rutile above anatase, and hcp Co above bcc.", "In our tests on thirteen oxides of pentavalent V, the gap in r²SCAN was from 13% narrower than the measured one to 30% wider, and more often wider."], "caution": "Some of these results are doubtful; see the notes after them.", "structure": {"cell": {"a": 6.724, "b": 7.29, "c": 8.4, "beta": 125.73}, "sites": [["La", "4e", 0.1756, 0.1564, 0.2781], ["V", "4e", 0.3138, 0.6649, 0.1988], ["O", "4e", 0.1116, 0.6562, 0.6141], ["O", "4e", 0.1814, 0.0016, 0.7541], ["O", "4e", 0.3424, 0.6054, 0.0181], ["O", "4e", 0.391, 0.2202, 0.1183]], "relaxed_in": "r²SCAN", "starting_structure": "a measured one from the Crystallography Open Database"}, "values": {"net_doping_per_cm3": [1e+18, 1e+19, 1e+20, 1e+21], "seebeck_coefficient_microvolt_per_K": {"300 K": [668, 470, 277, 112], "600 K": [763, 564, 367, 176], "900 K": [810, 612, 414, 219]}, "seebeck_coefficient_with_scattering_by_density_of_states_microvolt_per_K": {"300 K": [586, 388, 196, 30], "600 K": [694, 496, 299, 110], "900 K": [753, 555, 357, 164]}, "seebeck_coefficient_by_axis_microvolt_per_K": {"best conducting": {"300 K": [655, 458, 265, 106], "600 K": [759, 561, 364, 175], "900 K": [810, 612, 414, 219]}, "second": {"300 K": [671, 473, 278, 102], "600 K": [750, 551, 353, 158], "900 K": [791, 593, 394, 198]}, "third": {"300 K": [700, 502, 309, 141], "600 K": [793, 594, 397, 204], "900 K": [838, 640, 442, 245]}}, "conductivity_over_relaxation_time_1e18_per_ohm_m_s": {"300 K": [0.0064, 0.063, 0.61, 4.3], "600 K": [0.0031, 0.031, 0.31, 2.6], "900 K": [0.002, 0.02, 0.2, 1.8]}, "conductivity_over_relaxation_time_by_axis_1e18_per_ohm_m_s": {"best conducting": {"300 K": [0.0091, 0.09, 0.85, 5.5], "600 K": [0.0042, 0.042, 0.41, 3.4], "900 K": [0.0027, 0.027, 0.27, 2.4]}, "second": {"300 K": [0.007, 0.07, 0.67, 4.9], "600 K": [0.0033, 0.033, 0.32, 2.6], "900 K": [0.002, 0.02, 0.19, 1.7]}, "third": {"300 K": [0.003, 0.03, 0.29, 2.5], "600 K": [0.0019, 0.019, 0.19, 1.7], "900 K": [0.0014, 0.014, 0.14, 1.3]}}, "fermi_level_below_the_valence_band_top_eV": {"300 K": [-0.14, -0.08, -0.02, 0.06], "600 K": [-0.36, -0.24, -0.12, 0.01], "900 K": [-0.6, -0.42, -0.24, -0.05]}, "conductivity_mass_in_electron_masses": {"300 K": [4.4, 4.4, 4.7, 6.5], "600 K": [9.0, 9.0, 9.2, 11], "900 K": [14, 14, 14, 16]}, "seebeck_mass_in_electron_masses": {"300 K": [3.9, 3.9, 3.9, 4.1], "600 K": [4.0, 4.0, 4.0, 3.9], "900 K": [3.9, 3.9, 3.9, 3.8]}, "highest_power_factor_over_relaxation_time_1e10_W_per_m_K2_s": {"300 K": 6.3, "600 K": 8.0, "900 K": 8.6}, "doping_at_that_power_factor_per_cm3": {"300 K": 4e+20, "600 K": 8e+20, "900 K": 1e+21}, "seebeck_coefficient_at_that_power_factor_microvolt_per_K": {"300 K": 167, "600 K": 191, "900 K": 219}, "gap_of_these_bands_eV": 3.94}, "ground_state": {"method": "r²SCAN", "program": "dft", "energy_above_hull_meV_per_atom": 10, "magnetic_order": "none"}, "notes_on_the_results": {"notes": ["The bands have a gap of 3.94 eV, against a gap of 3.94 eV without spin–orbit coupling. r²SCAN puts empty f bands too low and filled ones too high, so these results would be unreliable if the narrow f bands of La lay near a band edge, which this calculation doesn't tell.", "Within 0.3 eV of their top, the valence bands have maxima at the zone-boundary point k = (0.5, 0, 0) (one valley), at the zone-boundary point k = (0, 0.5, 0.5) (one valley, 0.10 eV lower), at the zone-boundary point k = (0.5, 0, −0.5) (one valley, 0.14 eV lower), at the zone-boundary point k = (0.5, 0.5, 0) (one valley, 0.26 eV lower) and further off at other points. Here k is in the reciprocal axes of the conventional cell. Valleys with a barrier of under 15 meV between them count as one.", "The highest power factor is sought among the dopings of 10¹⁷ to 10²¹ per cm³ that give the coefficient the carriers' own sign, and leave the Fermi level within 0.5 eV of the gap. At 900 K it is still rising at one of those limits.", "The remaining notes are on the crystal's structure and ground state.", "The crystal lies 10 meV per atom above another structure of this formula, one from the Materials Project in space group I4_1/amd."], "on_the_method": {"known_error": "In our only tests with gaps over 1 eV in r²SCAN, on three oxides and TiCoSb, whose gaps reach 2.2 eV, it fell short of all 14 measured coefficients, typically by a third."}}, "run_times": {"this_property": ["r²SCAN+SOC single point with band energies, 2 runs (24 atoms, 36 k-points): 40 s (bands at 40 k-points) and 61 s (bands at 93 k-points) on 16 vCPUs (AMD EPYC).", "BoltzTraP2, band interpolation and Boltzmann transport (24 atoms, 28 bands, 93 irreducible k-points): 4 s on 4 vCPUs (AMD EPYC).", "BoltzTraP2, band interpolation and search for valleys (24 atoms, 28 bands, 93 irreducible k-points): 2 s on 4 vCPUs (AMD EPYC).", "Together these used 27 vCPU-minutes."]}}